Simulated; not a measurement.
{"material": "amorphous SiO₂/largely crystalline HfO₂ with an oxide layer of 75% Sn and 25% Tm", "family": "dipole layers between amorphous silica and largely crystalline hafnia", "design": {"dopant": "Sn", "codopant": "Tm", "share": 25}, "added_cations_1e14_per_cm2": {"Sn": 5.44, "Tm": 1.81}, "method": "Learned potentials made this structure. NEP89 quenched the two films, and PET-MAD relaxed them, and then, with every mass set to 25 u, melted the middle of the stack at 5000 K, held it at 3200 K for 4.5 ps, cooled it to 1400 K in 9 ps and then to 100 K, and relaxed it. r²SCAN in our DFT code at 500 eV (PAW, Γ point, dipole correction) then relaxed it for up to 12 steps, towards 0.12 eV/Å. Atoms tagged 0 stayed where the potentials put them, and those tagged 2 moved as one body. The undoped stacks' and crystalline oxides' values were calculated beforehand in our DFT code, with the same PAW files. A threshold shift is the vacuum step of a blank, which is the same stack with a layer of HfO₂, less this stack's. The learned potential is poor for open 4f shells, so it melted Lu in place of Tm, and only the DFT relaxation tells the two apart. There Tm is trivalent, with its 4f electrons held in the core, so their levels are left out of the gap.", "check_against_measurements": "This method missed its check: for six elements, differences between mean shifts were 0.32 V off, where 0.25 was allowed and predicting no change gives 0.44. That supports a large change's direction, and not its size. The other quantities are unchecked. No measured shift was compared for Sn. No measured shift was compared for Tm.", "limits": "There is no silicon channel, gate metal or fixed charge, and the layer was put at the interface by hand. The potentials have no explicit long-range electrostatics. PET-MAD's energies favour large dipoles more than r²SCAN's do, so it probably exaggerates differences between layers. The slab's free faces can set its gap. The melt's height is fixed by an assumed volume for each oxide, which the added thickness mostly repeats.", "note": "This is one small glass. Its step scatters from glass to glass by 0.6 to 1.2 V, depending on the layer, so only the mean of many is a prediction. A state's shares are as our DFT code divides it among the atoms, and another division would give other shares.", "caution": "Some of these results are doubtful; see the notes after them.", "zero_of_the_shifts": "The blank only adds HfO₂ to HfO₂, which should shift nothing, yet its vacuum step lies 0.26 ± 0.05 V from that of the stack with no layer, for an unknown cause. So the zero of these shifts is unsure by about that much, and those from the blank were mostly more negative than the measured ones. This layer's mean shift is negative from the blank and positive from the stack with no layer, so the calculation doesn't show which way it moves a threshold.", "threshold_shift_of_all_cells_V": {"mean": -0.07, "standard_error": 0.075, "cells": 117, "mean_from_the_stack_with_no_layer": 0.19}, "r2SCAN": {"vacuum_step_hafnia_less_silica_eV": -1.587, "slab_gap_eV": 2.679, "highest_filled_state_shares": {"O": 0.95, "Si": 0.03, "Hf": 0.0, "Sn": 0.01, "Tm": 0.01}, "lowest_empty_state_shares": {"O": 0.61, "Si": 0.02, "Hf": 0.05, "Sn": 0.31, "Tm": 0.01}, "threshold_shift_V": -0.001, "largest_force_left_eV_per_angstrom": 1.84, "dopants": {"Sn": {"effective_coordination_number": 4.69, "oxygen_bond_angstrom": 2.004, "share_of_its_oxygens_on_Si": 0.52, "share_of_its_oxygens_on_Hf": 0.35}, "Tm": {"effective_coordination_number": 4.71, "oxygen_bond_angstrom": 2.14, "share_of_its_oxygens_on_Si": 0.5, "share_of_its_oxygens_on_Hf": 0.4}}, "Si_O_Si_bridges": 40, "oxygens_on_one_Si": 16, "O_O_bonds": 0}, "structure_from_the_learned_potentials": {"cell_angstrom": [10.5, 10.5, 29.0], "elements": "O Si O O Si O O O O O O O Si Si O O Si Si O O Si O O O O O O Si Si O Si Si O Si Si Si O Si O O O Si Si O O O O O Si Si O O Si Si O O O O O O Si O O O O Si O O O O Si O O O O Hf O O Hf O O O O O O O Hf O O O O O O Hf O O O O Hf O O O Hf Hf O O Hf Hf O O O O O O O O Hf O Hf O Hf Hf O Hf O Hf O Hf O Hf Hf O Hf O O Hf O Hf Hf O O Hf O Hf O Sn Sn O O O O Tm O O Sn O Sn O O Sn O Tm O O O O Sn", "tags": "11101010001001110000010010011111101100010101111100010010000101001011001012222211221111222121212211221211112221111112122212222121211121212221121111111111111111111111111", "positions_angstrom": [[2.179, 5.742, 9.633], [2.192, 6.538, 11.04], [10.298, 1.903, 10.723], [10.174, 3.996, 5.141], [4.608, 1.37, 11.389], [6.128, 1.006, 5.619], [5.457, 1.57, 10.012], [4.032, 7.667, 8.242], [0.287, 7.834, 7.457], [8.171, 8.088, 7.806], [5.637, 0.406, 12.384], [9.475, 1.37, 5.532], [5.433, 10.312, 6.513], [3.038, 4.393, 9.374], [10.024, 8.626, 9.751], [8.607, 0.275, 11.836], [9.619, 8.668, 8.207], [2.504, 10.096, 6.775], [2.319, 4.42, 5.519], [2.261, 8.677, 5.973], [0.765, 8.012, 5.912], [7.062, 7.0, 9.924], [1.303, 0.606, 6.402], [10.314, 9.224, 5.302], [8.751, 7.985, 11.841], [5.412, 8.695, 6.196], [7.575, 3.194, 5.443], [0.761, 3.166, 13.719], [3.004, 8.352, 14.975], [4.428, 4.487, 10.221], [7.456, 7.072, 11.519], [8.72, 1.6, 10.913], [10.197, 4.255, 9.757], [4.936, 7.294, 6.938], [4.278, 4.416, 11.848], [0.62, 3.304, 10.683], [6.409, 2.52, 7.745], [6.594, 1.3, 8.806], [6.242, 6.45, 7.385], [2.082, 3.181, 9.943], [8.523, 5.543, 8.365], [10.254, 8.294, 11.343], [10.264, 0.127, 6.186], [8.046, 1.275, 9.469], [0.756, 3.851, 12.201], [0.706, 6.928, 11.493], [6.177, 7.768, 12.257], [3.392, 0.299, 11.572], [9.132, 2.937, 5.849], [0.816, 5.0, 5.773], [6.099, 10.469, 7.996], [2.922, 7.997, 10.625], [6.217, 2.586, 6.12], [9.75, 4.507, 8.239], [9.688, 2.725, 13.983], [9.269, 3.171, 7.454], [0.504, 5.069, 7.371], [4.152, 6.164, 6.062], [0.719, 6.55, 5.209], [4.846, 9.376, 9.959], [3.755, 4.588, 6.292], [5.468, 4.753, 12.852], [2.544, 9.824, 8.367], [3.454, 4.271, 7.856], [7.927, 5.63, 12.052], [7.463, 6.754, 8.378], [4.129, 2.771, 12.052], [7.787, 2.701, 11.694], [3.888, 0.28, 6.372], [4.923, 3.544, 5.794], [3.517, 8.796, 9.255], [9.679, 10.195, 7.649], [1.291, 0.722, 19.944], [2.633, 2.517, 21.839], [10.407, 2.509, 22.034], [4.037, 7.759, 22.329], [2.665, 0.76, 23.79], [7.917, 0.761, 23.79], [10.413, 4.341, 18.539], [1.334, 5.624, 17.688], [10.401, 6.006, 22.038], [7.911, 4.26, 23.805], [6.446, 4.29, 20.076], [6.841, 7.749, 16.545], [3.707, 2.355, 18.252], [4.059, 6.248, 18.26], [9.284, 4.256, 22.329], [2.661, 4.258, 23.8], [0.226, 0.754, 23.849], [9.17, 6.062, 18.384], [2.625, 6.003, 21.842], [4.241, 8.188, 15.994], [7.874, 6.003, 21.844], [7.546, 5.973, 19.708], [7.884, 2.519, 21.844], [10.408, 9.504, 22.03], [3.943, 9.555, 18.322], [3.684, 7.784, 20.293], [1.375, 2.508, 23.422], [7.914, 7.757, 23.795], [1.269, 7.576, 19.668], [5.473, 7.763, 23.859], [5.17, 7.926, 17.695], [10.354, 0.683, 18.462], [3.088, 5.589, 12.075], [9.016, 4.111, 20.082], [4.037, 4.26, 22.329], [6.626, 2.512, 23.426], [5.154, 9.508, 22.037], [6.442, 9.917, 17.848], [9.025, 1.007, 19.986], [8.982, 7.831, 20.186], [6.584, 5.517, 17.892], [3.815, 4.251, 20.041], [9.442, 7.873, 16.476], [0.223, 7.757, 23.854], [4.97, 4.222, 18.247], [5.477, 0.76, 23.852], [9.289, 7.755, 22.326], [5.47, 4.26, 23.858], [7.498, 9.468, 19.778], [4.043, 0.762, 22.325], [2.662, 7.756, 23.797], [6.621, 6.009, 23.429], [5.158, 2.512, 22.036], [7.494, 2.588, 19.803], [5.15, 6.011, 22.043], [2.457, 9.419, 19.703], [2.632, 9.507, 21.841], [2.633, 6.054, 19.694], [10.201, 7.886, 18.407], [6.273, 2.498, 18.15], [1.374, 9.504, 23.421], [6.467, 7.753, 19.524], [7.884, 9.507, 21.842], [2.345, 2.493, 19.731], [0.22, 4.255, 23.855], [9.294, 0.756, 22.324], [6.624, 9.508, 23.424], [3.769, 0.751, 20.241], [8.968, 3.777, 17.197], [1.37, 6.004, 23.426], [4.039, 4.348, 16.456], [5.022, 0.819, 18.626], [2.008, 9.579, 15.149], [4.711, 9.01, 11.894], [8.598, 2.682, 15.629], [2.256, 6.904, 14.958], [1.668, 1.878, 13.724], [0.477, 9.441, 12.146], [8.993, 0.903, 16.62], [8.09, 6.035, 16.433], [3.519, 8.709, 13.406], [6.444, 0.753, 20.099], [2.403, 5.264, 15.965], [7.501, 9.65, 14.572], [7.398, 0.565, 13.298], [7.062, 2.206, 14.353], [1.114, 4.238, 14.897], [7.32, 4.088, 13.058], [8.935, 9.525, 18.355], [1.902, 10.42, 13.205], [0.972, 9.532, 18.149], [7.863, 4.579, 14.903], [0.732, 2.5, 18.197], [1.323, 4.318, 19.983], [8.032, 9.427, 16.433]]}, "structure_after_r2SCAN": {"cell_angstrom": [10.5, 10.5, 29.0], "elements": "O Si O O Si O O O O O O O Si Si O O Si Si O O Si O O O O O O Si Si O Si Si O Si Si Si O Si O O O Si Si O O O O O Si Si O O Si Si O O O O O O Si O O O O Si O O O O Si O O O O Hf O O Hf O O O O O O O Hf O O O O O O Hf O O O O Hf O O O Hf Hf O O Hf Hf O O O O O O O O Hf O Hf O Hf Hf O Hf O Hf O Hf O Hf Hf O Hf O O Hf O Hf Hf O O Hf O Hf O Sn Sn O O O O Tm O O Sn O Sn O O Sn O Tm O O O O Sn", "tags": "11101010001001110000010010011111101100010101111100010010000101001011001012222211221111222121212211221211112221111112122212222121211121212221121111111111111111111111111", "positions_angstrom": [[2.15, 5.781, 9.601], [2.158, 6.583, 11.006], [10.345, 1.889, 10.728], [10.174, 3.996, 5.141], [4.594, 1.457, 11.356], [6.128, 1.006, 5.619], [5.481, 1.62, 10.003], [4.032, 7.667, 8.242], [0.287, 7.834, 7.457], [8.171, 8.088, 7.806], [5.626, 0.541, 12.367], [9.475, 1.37, 5.532], [5.433, 10.312, 6.513], [3.03, 4.444, 9.369], [9.956, 8.598, 9.759], [8.535, 0.256, 11.746], [9.619, 8.668, 8.207], [2.504, 10.096, 6.775], [2.319, 4.42, 5.519], [2.261, 8.677, 5.973], [0.765, 8.012, 5.912], [7.036, 7.049, 9.907], [1.303, 0.606, 6.402], [10.314, 9.224, 5.302], [8.741, 7.928, 11.895], [5.412, 8.695, 6.196], [7.575, 3.194, 5.443], [0.677, 3.215, 13.748], [2.857, 8.397, 14.786], [4.424, 4.575, 10.214], [7.422, 7.098, 11.486], [8.769, 1.571, 10.852], [10.181, 4.241, 9.76], [4.936, 7.294, 6.938], [4.252, 4.498, 11.839], [0.616, 3.327, 10.702], [6.409, 2.52, 7.745], [6.594, 1.3, 8.806], [6.242, 6.45, 7.385], [2.094, 3.233, 9.993], [8.523, 5.543, 8.365], [10.216, 8.287, 11.339], [10.264, 0.127, 6.186], [8.071, 1.341, 9.418], [0.652, 3.87, 12.225], [0.675, 6.938, 11.483], [6.153, 7.794, 12.244], [3.38, 0.397, 11.486], [9.132, 2.937, 5.849], [0.816, 5.0, 5.773], [6.099, 10.469, 7.996], [2.884, 8.027, 10.605], [6.217, 2.586, 6.12], [9.75, 4.507, 8.239], [9.637, 2.711, 14.086], [9.269, 3.171, 7.454], [0.504, 5.069, 7.371], [4.152, 6.164, 6.062], [0.719, 6.55, 5.209], [4.854, 9.376, 9.947], [3.755, 4.588, 6.292], [5.409, 4.87, 12.878], [2.544, 9.824, 8.367], [3.454, 4.271, 7.856], [7.824, 5.6, 11.93], [7.463, 6.754, 8.378], [4.153, 2.857, 12.037], [7.856, 2.682, 11.772], [3.888, 0.28, 6.372], [4.923, 3.544, 5.794], [3.509, 8.796, 9.255], [9.679, 10.195, 7.649], [1.273, 1.086, 19.697], [2.6, 2.91, 21.551], [10.374, 2.902, 21.746], [4.004, 8.152, 22.042], [2.632, 1.153, 23.502], [7.884, 1.154, 23.503], [10.419, 4.659, 18.328], [1.387, 5.871, 17.454], [10.368, 6.398, 21.75], [7.878, 4.653, 23.517], [6.451, 4.632, 19.722], [6.68, 8.183, 16.274], [3.679, 2.753, 17.975], [4.09, 6.532, 18.085], [9.251, 4.649, 22.042], [2.628, 4.65, 23.512], [0.193, 1.147, 23.561], [9.186, 6.361, 17.946], [2.592, 6.396, 21.554], [3.998, 8.221, 15.895], [7.841, 6.396, 21.556], [7.579, 6.316, 19.402], [7.851, 2.912, 21.556], [10.375, 9.897, 21.743], [3.894, 9.948, 18.024], [3.654, 8.173, 19.982], [1.342, 2.901, 23.134], [7.881, 8.15, 23.507], [1.246, 7.92, 19.342], [5.44, 8.156, 23.571], [5.078, 8.269, 17.516], [10.34, 1.07, 18.234], [3.03, 5.617, 12.049], [9.017, 4.628, 19.884], [4.004, 4.653, 22.041], [6.593, 2.904, 23.138], [5.121, 9.901, 21.75], [6.394, 10.29, 17.606], [9.037, 1.399, 19.757], [8.962, 8.11, 19.886], [6.596, 5.903, 17.582], [3.775, 4.597, 19.784], [9.346, 8.313, 16.224], [0.19, 8.15, 23.566], [4.966, 4.58, 17.996], [5.444, 1.153, 23.564], [9.256, 8.148, 22.039], [5.437, 4.653, 23.57], [7.431, 9.853, 19.535], [4.01, 1.155, 22.038], [2.629, 8.15, 23.509], [6.588, 6.402, 23.142], [5.125, 2.905, 21.749], [7.582, 2.992, 19.364], [5.117, 6.404, 21.755], [2.417, 9.793, 19.415], [2.598, 9.9, 21.553], [2.598, 6.401, 19.434], [10.154, 8.256, 18.147], [6.224, 2.843, 17.804], [1.341, 9.897, 23.134], [6.455, 8.108, 19.264], [7.85, 9.9, 21.554], [2.336, 2.856, 19.465], [0.187, 4.648, 23.568], [9.261, 1.149, 22.036], [6.591, 9.902, 23.136], [3.749, 1.137, 19.949], [8.67, 3.497, 17.648], [1.337, 6.397, 23.138], [4.111, 4.691, 16.148], [4.994, 1.217, 18.342], [1.822, 9.583, 14.982], [4.777, 9.138, 11.882], [8.496, 2.939, 15.68], [2.158, 6.941, 14.578], [1.662, 1.996, 13.765], [0.431, 9.48, 12.072], [8.977, 1.127, 16.421], [7.984, 6.579, 16.097], [3.516, 8.89, 13.33], [6.45, 1.177, 19.778], [2.38, 5.422, 15.742], [7.4, 10.005, 14.429], [7.422, 0.918, 13.178], [6.963, 2.511, 14.343], [0.964, 4.32, 14.926], [7.252, 4.194, 13.084], [8.897, 9.891, 18.177], [1.841, 10.537, 13.094], [0.912, 9.909, 17.902], [8.015, 4.794, 14.875], [0.798, 2.861, 17.937], [1.257, 4.679, 19.773], [7.944, 9.816, 16.261]]}, "notes_on_the_results": {"known_limit": "Where our DFT code holds a lanthanide's 4f shell in the core, it uses pslibrary's PAW files with an added f projector. That projector was set by agreement with VASP, so a repeat in VASP isn't wholly independent. "}, "run_times": ["melt and quench of 2 cells with the learned potential PET-MAD, 64 runs (167 atoms): 2,134 to 5,450 s each on 4 vCPUs (AMD EPYC, Intel Xeon).", "r²SCAN relaxation in our DFT code, 127 runs (167 atoms): 148 to 1,973 s each on 16 vCPUs (AMD EPYC, Intel Xeon).", "HSE06 single point in our DFT code, 4 runs (167 atoms): 492 to 807 s each on 16 vCPUs (AMD EPYC)."]}